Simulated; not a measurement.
{"material": "amorphous Ge₂₅As₁₅Te₆₀", "nominal_atomic_percent": {"As": 15.0, "Ge": 25.0, "Te": 60.0}, "how_its_cells_were_made": "A learned potential (a NEP) cooled 6 melts of about 100 atoms (starting temperature 1200 K) at 0.7 K/ps, under 0.3 GPa, and another, PET-MAD, annealed them. VASP, in r²SCAN+rVV10 without spin, then relaxed each glass's atoms and volume at 0 K. The melts were cooled under a load, which was chosen to bring six trial glasses near their measured densities. So fast a quench leaves more disorder than a real glass has, and the composition may really crystallise or unmix.", "cell": "Number 2 of 6. One cell's values scatter about the glass's.", "atoms_in_the_cell": {"As": 16, "Ge": 26, "Te": 62}, "structure": {"method": "A learned potential's quench, last relaxed in r²SCAN+rVV10 by our DFT code.", "cubic_cell_side_angstrom": 15.179, "positions_angstrom": {"As": [[1.5, 7.8, 10.92], [2.26, 5.71, 7.38], [12.89, 8.32, 0.97], [13.62, 5.9, 1.01], [11.24, 13.35, 11.31], [0.29, 3.89, 4.43], [3.78, 13.21, 12.01], [4.14, 2.3, 13.2], [15.03, 13.66, 12.97], [5.73, 0.63, 12.12], [5.77, 3.28, 14.77], [4.67, 4.75, 5.13], [13.57, 11.93, 3.57], [5.14, 14.14, 13.88], [11.27, 0.45, 12.23], [11.31, 10.87, 3.14]], "Ge": [[4.08, 5.58, 11.68], [9.58, 6.22, 8.0], [8.27, 14.49, 8.21], [13.76, 11.72, 1.09], [0.42, 0.53, 6.09], [5.32, 3.33, 3.25], [1.52, 13.4, 9.2], [12.52, 8.02, 9.74], [8.11, 2.69, 7.01], [11.35, 11.61, 8.31], [9.68, 10.57, 9.9], [7.27, 6.15, 1.97], [11.53, 3.0, 14.17], [8.49, 14.73, 14.78], [14.13, 5.12, 12.15], [5.99, 14.92, 5.56], [8.83, 10.05, 6.03], [13.76, 0.48, 12.26], [5.71, 7.09, 0.1], [0.31, 0.11, 3.68], [2.03, 14.81, 12.76], [2.4, 3.82, 5.77], [13.86, 3.99, 7.86], [7.63, 9.24, 9.38], [1.92, 10.27, 10.84], [0.66, 6.92, 5.91]], "Te": [[8.43, 1.83, 9.41], [7.05, 0.14, 1.71], [3.81, 8.63, 5.22], [5.63, 3.5, 7.24], [4.47, 7.88, 10.18], [12.1, 5.65, 13.98], [15.13, 9.64, 0.33], [1.1, 6.16, 3.4], [0.11, 13.24, 6.84], [6.2, 12.51, 1.63], [6.74, 7.41, 4.35], [2.88, 12.77, 5.43], [3.95, 4.34, 1.23], [5.47, 14.61, 8.08], [12.96, 14.51, 3.42], [14.66, 14.09, 0.34], [12.66, 8.58, 3.55], [7.8, 3.6, 2.52], [5.72, 12.48, 4.62], [14.21, 2.38, 13.99], [6.74, 10.7, 7.43], [13.34, 1.82, 6.38], [10.67, 8.37, 6.95], [0.81, 2.32, 2.39], [1.03, 4.94, 13.88], [14.23, 7.93, 11.92], [11.72, 5.18, 2.71], [11.91, 14.11, 8.9], [2.85, 11.05, 13.19], [11.25, 11.23, 0.5], [14.77, 11.67, 10.46], [8.47, 0.63, 5.4], [8.64, 12.9, 10.83], [6.08, 9.75, 11.43], [2.79, 9.36, 2.69], [8.15, 9.66, 3.58], [7.88, 8.58, 14.46], [13.69, 10.29, 8.23], [1.97, 1.67, 11.12], [10.53, 12.06, 5.9], [5.04, 9.61, 1.08], [7.21, 12.44, 14.03], [2.81, 0.85, 14.96], [8.08, 1.38, 12.98], [2.55, 1.56, 7.11], [1.22, 9.43, 6.04], [9.73, 4.5, 6.06], [14.8, 0.79, 9.9], [3.26, 11.25, 8.89], [11.86, 3.22, 9.34], [6.39, 5.23, 13.08], [11.14, 14.72, 14.7], [4.54, 0.86, 3.63], [11.11, 9.37, 11.65], [13.39, 6.13, 6.44], [0.8, 4.65, 9.23], [9.52, 7.01, 0.96], [2.62, 7.25, 13.33], [11.4, 2.63, 1.65], [7.16, 6.69, 8.71], [10.8, 5.53, 10.29], [1.72, 13.2, 2.92]]}}, "density": {"method": "The volume that VASP's r²SCAN+rVV10 gave after the learned potential's quench.", "known_error": "It was about 4% under the measured density in 32 chalcogenide glasses and films.", "g_per_cm3": 5.22}, "thermal_conductivity": {"method": "Calculated by the harmonic theory of Allen and Feldman, in r²SCAN+rVV10 without spin, by our plane-wave PAW DFT code. That relaxed the cell's atoms again at its volume, to 0.003 eV/Å, and found its force constants by perturbation theory, at 300 eV and Γ. They were interpolated to 4×4×4 wavevectors. The long-ranged forces of the Born charges are left out in this cell, where the filled and empty levels at that k-point, which may be a defect's, lie within 0.5 eV, and the levels there are smeared by 0.05 eV. A mode's diffusivity sums its couplings to the others by the heat flux, and we gave that sum's delta function a Gaussian's standard deviation of 0.29 meV, which is four spacings of the lower half of the modes. The modes have Bose–Einstein statistics, and the structure is frozen at every temperature. Anharmonicity, the long free paths of sound waves, any electrons' heat and a film's interfaces are left out.", "known_error": "It usually reads low, and it failed its check on changes. For about 35 chalcogenide glasses and films at room temperature, it gave a median of about 0.75 of the measured value, and 0.6 to 1.15 for eight in ten. Most bulk selenides read about 0.7, as did Ge₂Sb₂Te₅, the best-measured film, while one laboratory's films and two Te-rich glasses mostly read high. It followed the changes among bulk Ge–Ga–Se glasses, but among like tellurides it did worse than assuming none. Other temperatures are unchecked, and many such glasses soften or crystallise below 600 K.", "at_300_k_w_per_m_k": 0.122, "along_x_y_and_z_at_300_k_w_per_m_k": [0.115, 0.138, 0.112], "by_temperature_w_per_m_k": {"100 K": 0.115, "150 K": 0.119, "200 K": 0.12, "250 K": 0.121, "300 K": 0.122, "400 K": 0.122, "500 K": 0.122, "600 K": 0.123}}, "run_times": ["r²SCAN+rVV10 relaxation, perturbation theory and Allen–Feldman sums in our DFT code (104 atoms): 3,382 s on 16 vCPUs (AMD EPYC)."]}